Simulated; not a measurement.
{"formula": "Ni2Ge", "space_group": "P6_3/mmc", "property": "surface energy and work function", "of": {"face": "(1 0 -1 0)", "termination": "half a plane of Ni, with NiGe at 1.15 Å beneath it as cut"}, "method": {"name": "r²SCAN on a slab", "program": "dft", "known_error": "In our r²SCAN tests, work functions were 0.2 eV too low on average and up to 0.7 (37 faces of 16 crystals), and five elements' mean surface energies within 21% of measurement; compounds' are untested."}, "notes": ["The slab has no spin, so any moment that Ni would take up at the face is left out.", "The surface stress is rough: in our test on one face of a metal, it went from 0.8 to 1.9 N/m with the mesh and the thickness.", "The cut leaves half of one plane on each side, and a face that ends in a whole plane can have very different values.", "The cut breaks 39.9 Ni–Ge (2.30 to 2.62 Å) and 30.0 Ni–Ni (2.62 Å) bonds per nm², for the two new faces together.", "The slab is bare and stoichiometric. A learned potential (PET-OMat) chose its cut and starting positions, from which r²SCAN relaxed it, with its middle held. A reconstruction may have been missed, and no other thickness was tried.", "The remaining notes are on the crystal's structure and ground state.", "A real form can lie above another if it is made at high pressure or temperature. DFT can also misrank two forms, as r²SCAN puts rutile above anatase, and hcp Co above bcc."], "caution": "The crystal's structure or ground state is in some doubt; see the notes after the results.", "structure": {"cell": {"a": 3.979, "c": 5.034}, "sites": [["Ni", "2a", 0, 0, 0], ["Ni", "2c", "1/3", "2/3", 0.25], ["Ge", "2d", "1/3", "2/3", 0.75]], "relaxed_in": "r²SCAN", "starting_structure": "a calculated one from the Materials Project", "slab": {"atoms": 60, "thickness_A": 17.2, "surface_cell": {"a": 5.03, "b": 7.96, "gamma": 90.0}}}, "values": {"surface_energy_J_per_m2": 1.73, "work_function_eV": 4.85, "tensile_surface_stress_averaged_over_directions_N_per_m": 3.0, "outer_atoms_move_out_from_slab_middle_A": {"Ni": -0.33}}, "ground_state": {"method": "r²SCAN", "program": "dft", "energy_above_hull_meV_per_atom": 33, "magnetic_order": "none"}, "notes_on_the_results": {"notes": ["Another cut of this face gives 1.76 J/m².", "The remaining notes are on the crystal's structure and ground state.", "Another structure of this formula, one from the Materials Project in space group Pnma, lies 30 meV per atom below the crystal."]}, "run_times": {"this_property": ["The learned potential PET-OMat, first guess at the structure, which DFT may not use (6 atoms): 9 s on 4 vCPUs (AMD EPYC).", "The learned potential PET-OMat, screening and relaxations of candidate slabs, 3 runs (at most 112 atoms): from 41 s (1 face) to 5.2 min (13 faces) on 16 vCPUs (AMD EPYC), summing to 7.2 min.", "r²SCAN relaxation in a fixed cell, 2 runs (cell with vacuum): 40 s (18 atoms, 100 k-points, 6 steps) and 3.5 min (36 atoms, 48 k-points, 4 steps) on 4 vCPUs.", "r²SCAN relaxation in a fixed cell (36 atoms, 60 k-points, cell with vacuum, 5 steps): 5 s on one H100 GPU.", "r²SCAN relaxation in a fixed cell, 2 runs (cell with vacuum, 5 steps): 52 s (30 atoms, 80 k-points) and 86 s (60 atoms, 40 k-points) on 16 vCPUs (AMD EPYC).", "r²SCAN single point, 5 runs: from 18 s (12 atoms, 1,463 k-points) to 2.1 min (36 atoms, 88 k-points, cell with vacuum) on 16 vCPUs (AMD EPYC), summing to 5.8 min.", "r²SCAN single point, 5 runs: from 9 s (6 atoms, 2,548 k-points) to 43 s (18 atoms, 196 k-points, cell with vacuum) on 4 vCPUs (AMD EPYC), summing to 2.2 min.", "Together these used 4.5 vCPU-hours and 5 s of an H100.", "These runs were for 5 cuts of its faces together."]}}